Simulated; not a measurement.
{"formula": "Ca6CuSb2", "space_group": "P-62m", "property": "a calculation that gave no result", "of": {"calculation": "a search for hops corrected by DFT", "settings": {"ion": "Ca", "by": "interstitial", "directions": 3}}, "method": {"name": "a search for hops corrected by DFT, for the crystal as relaxed in r²SCAN+rVV10", "program": "UPET 0.3.1, and the DFT code"}, "structure": {"cell": {"a": 8.281, "c": 4.541}, "sites": [["Ca", "3f", 0.4116, 0, 0], ["Ca", "3g", 0.7536, 0, 0.5], ["Cu", "1a", 0, 0, 0], ["Sb", "2d", "1/3", "2/3", 0.5]], "relaxed_in": "r²SCAN+rVV10", "starting_structure": "a calculated one from the Alexandria database"}, "ground_state": {"method": "r²SCAN+rVV10", "program": "dft", "energy_above_hull_meV_per_atom": 48, "magnetic_order": "none"}, "notes_on_the_results": {"notes": ["No barrier is given for interstitial Ca in all three directions, since one candidate hop's saddle wasn't reached or wasn't sought, and the learned potential's rough energy halfway along it, 0.23 eV in this supercell, leaves open that this hop gives a lower path, once 0.22 eV is allowed for that energy's error. The search ran in the learned potential PET-MAD, in a supercell of 54 atoms that repeats every 12.3 Å, with the crystal's lattice held. The interstitial is neutral, since the crystal is a metal. As the potential relaxes it in this supercell, without DFT, the interstitial can rest in several forms. Form A is a pair of Ca atoms 3.06 Å apart that share one Ca1 site. Form B, which is 0.02 eV higher, is at (0.33, 0.67, 0.00), with 2 Sb at 2.91 Å and 9 Ca at 3.29 to 3.77 Å. Form C, which is 0.03 eV higher, is at (0.23, 0.34, 0.00), with 1 Cu at 2.83 Å, 4 Ca at 3.10 to 3.17 Å and 2 Sb at 3.16 Å. Form D, which is 0.12 eV higher, is at (0.00, 0.64, 0.00), with 3 Ca at 2.80 to 3.04 Å and 1 Cu at 2.84 Å. In r²SCAN+rVV10, form C is the lowest, and form A is 0.02 eV higher, form D is 0.03 eV higher and form B is 0.37 eV higher. Energies are counted from the interstitial's lowest form, and the potential's values, in the same supercell, are in brackets. Those values, all of the potential's other figures below and the lengths of the hops come from structures that the potential relaxed and DFT didn't. The potential's figures are counted from its own lowest form, which it puts 0.03 eV below the one that is lowest in r²SCAN+rVV10. The interstitial's hops calculated in r²SCAN+rVV10 are one from form A to form D, in which 2 atoms move together, by 1.75 and 0.76 Å, with its saddle at 0.03 eV (0.12); one from form C to form A, in which 2 atoms move together, by 1.75 and 1.28 Å, at 0.05 eV (0.08); one from form C to form C, in which 2 atoms move together, by 2.46 and 2.42 Å, at 0.09 eV (0.13); one from form C to form A, in which 3 atoms move together, by 2.57, 2.42 and 1.36 Å, at 0.09 eV (0.13). The potential's own energies, on structures that it relaxed and DFT didn't, give 0.13 eV in this supercell. Taken as they stand, DFT's give a path in all three directions at 0.09 eV. That figure is at best an upper limit, and doesn't count as a value. In the supercell the potential has 0.25 eV for the saddle that limits its own easiest path, and on the same structures, with no atom moved, a second potential, PET-OMat, has 0.33 eV."]}, "run_times": {"this_calculation": ["The learned potential PET-MAD, relaxations and nudged elastic bands for an interstitial's hops, then single points of the smaller cell in PET-OMat (55 atoms, at least 21 paths, minima and saddles relaxed again with 325 atoms): 20 min on 16 vCPUs (AMD EPYC).", "The learned potential PET-MAD, finite-difference Hessian to precondition DFT's steps, 8 runs (55 atoms): 25 to 41 s each on 4 vCPUs, summing to 3.9 min.", "r²SCAN+rVV10 single point, 16 runs (55 atoms, 50 k-points): 37 s to 4.4 min each on 16 vCPUs, summing to 38 min.", "Together these used 16 vCPU-hours."]}}